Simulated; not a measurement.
{"formula": "TaVB2", "space_group": "Amm2", "property": "relaxed structure and formation energy", "method": {"name": "r²SCAN", "program": "dft", "known_error": "On alloys and other crystals with few anions or none in our tests, it missed measured formation enthalpies by 0.05 eV per atom and volumes by 1.5% on average. Its competing phases and elements may have used any of our builds. Put on one zero, their energies agreed within 0.13 meV per atom in nine of ten, but about one magnetic run in fifty ended in another state."}, "notes": ["A learned potential took the relaxation's first steps, and DFT finished it. No distortion of lower symmetry was looked for, except any that an order of spins or orbitals brings, so the crystal may be unstable against one.", "The values with spin–orbit coupling rest on a further run, with no atom moved. All the others leave it out.", "The hull is built from a list of measured and predicted phases of these elements, in the same method. Most of those were relaxed by a learned potential and then loosely by DFT, which in a few left the potential's cell as it was.", "In our tests the cohesive energies of 22 transition metals missed by 0.4 eV per atom on average, and a compound carries its elements' errors in proportion.", "The states at the Fermi level are averaged over about 0.1 eV.", "A label such as B1 counts that element's sites, in the structure's order.", "The formation energy is relative to bcc Ta, bcc V and α-rhombohedral B.", "Our list of phases has no other structure of this formula, so none was compared."], "values": {"formation_energy_eV_per_atom": -0.871, "energy_above_hull_meV_per_atom": 30, "cohesive_energy_eV_per_atom": 7.12, "band_gap_eV": 0.0, "states_at_fermi_level_per_eV_per_atom": 0.25, "unenhanced_sommerfeld_coefficient_mJ_per_K2_per_mol_of_atoms": 0.59, "density_g_per_cm3": 10.35, "volume_Å3_per_atom": 10.17, "magnetic_order": "none", "formation_energy_with_spin_orbit_eV_per_atom": -0.872, "band_gap_with_spin_orbit_eV": 0.0, "states_at_fermi_level_with_spin_orbit_per_eV_per_atom": 0.24, "dimensions_of_bonding": 3, "is_polar": true, "nearest_neighbours_Å": {"B–B": 1.83, "V–B": 2.3, "Ta–B": 2.34}, "neighbours": {"Ta": "7 B (4 at 2.34, 2 at 2.39 and 1 at 2.40 Å), 6 V (4 at 2.81 and 2 at 2.89 Å) and 4 Ta (2 at 3.06 and 2 at 3.17 Å)", "V": "7 B (6 at 2.30 and 1 at 2.53 Å), 6 Ta (4 at 2.81 and 2 at 2.89 Å) and 4 V (2 at 3.06 and 2 at 3.17 Å)", "B1": "2 B at 1.83 Å (114° apart), 4 V at 2.30 Å and 3 Ta (2 at 2.39 and 1 at 2.40 Å)", "B2": "2 B at 1.83 Å (114° apart), 3 V (2 at 2.30 and 1 at 2.53 Å) and 4 Ta at 2.34 Å"}, "lowest_mixture_of_other_formulas": [{"formula": "TaB", "space_group": "Cmcm", "share_of_atoms": 0.5, "formation_energy_eV_per_atom": -0.884, "structure_is_from": "the Materials Project"}, {"formula": "VB", "space_group": "Cmcm", "share_of_atoms": 0.5, "formation_energy_eV_per_atom": -0.917, "structure_is_from": "the Materials Project"}], "energy_above_that_mixture_meV_per_atom": 30}, "structure": {"cell": {"a": 3.06, "b": 3.171, "c": 8.381}, "sites": [["Ta", "2a", 0, 0, 0], ["V", "2b", 0.5, 0, 0.2925], ["B", "2a", 0, 0, 0.7135], ["B", "2b", 0.5, 0, 0.5943]], "relaxed_in": "r²SCAN", "before_relaxation": {"source": "a calculated one from the Alexandria database", "space_group": "Amm2", "cell": {"a": 3.07, "b": 3.19, "c": 8.419}, "sites": [["Ta", "2a", 0, 0, 0], ["V", "2b", 0.5, 0, 0.2917], ["B", "2a", 0, 0, 0.7125], ["B", "2b", 0.5, 0, 0.5946]]}}, "notes_on_the_results": {"notes": ["The relaxed crystal is itself among the listed phases, one from Alexandria.", "No lower state came from starting with parallel or opposed spins.", "Its electrons could fill whole bands, but these overlap the next by at least 1.24 eV."]}, "run_times": {"relaxation_and_ground_state": ["The learned potential PET-OMat, first guess at the structure, which DFT may not use (4 atoms): 10 s on 4 vCPUs (AMD EPYC).", "r²SCAN single point, 9 runs: from 7 s (4 atoms, 200 k-points, spin-polarised) to 24 s (8 atoms, 432 k-points, spin-polarised, light settings) on 4 vCPUs, summing to 1.9 min.", "r²SCAN single point, 2 runs (8 atoms, spin-polarised, light settings): 9 s (480 k-points) and 11 s (486 k-points) on 16 vCPUs (AMD EPYC).", "r²SCAN relaxation (4 atoms, 864 k-points, 5 steps): 17 s on 4 vCPUs (Intel Xeon).", "r²SCAN relaxation (4 atoms, 5,400 k-points, 6 steps): 22 s on 16 vCPUs (AMD EPYC).", "r²SCAN single point with band energies (4 atoms, 1,056 k-points, bands at 775 k-points): 19 s on 4 vCPUs (Intel Xeon).", "r²SCAN single point with density of states (4 atoms, 4,000 k-points): 32 s on 4 vCPUs (Intel Xeon).", "r²SCAN+SOC single point with density of states (4 atoms, 4,000 k-points): 24 s on 16 vCPUs (AMD EPYC).", "Together these used 30 vCPU-minutes."]}}